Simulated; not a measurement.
{"formula": "SrAu2Sn", "space_group": "P6_3/mmc", "property": "plasma frequency and Fermi velocity", "method": {"name": "r²SCAN", "program": "The DFT code and BoltzTraP2 26.3.1", "known_error": "In our tests on 28 metals, its plasma frequencies missed the measured ones by 13% in the median and were mostly too high, most of all in the magnets Fe and FeSn, at 1.7 and 2.6 times the measured."}, "notes": ["BoltzTraP2 interpolated the bands from 220 irreducible k-points. The sums over the Fermi surface are at 300 K, without spin–orbit coupling. The plasma frequency is Drude's, unscreened. All electrons are taken to have one mean free path λ, which isn't calculated. Correlations that make electrons heavier are left out."], "values": {"plasma_frequency_eV": 5.49, "rms_fermi_velocity_1e5_m_per_s": 8.32, "resistivity_times_mean_free_path_1e-16_ohm_m2": 15.0, "lowest_plasma_frequency_eV": 2.45, "highest_plasma_frequency_eV": 6.5, "resistivity_times_mean_free_path_along_best_axis_1e-16_ohm_m2": 11.0, "resistivity_times_mean_free_path_along_worst_axis_1e-16_ohm_m2": 57.0}, "structure": {"cell": {"a": 4.721, "c": 10.452}, "sites": [["Sr", "2c", "1/3", "2/3", 0.25], ["Au", "4f", "1/3", "2/3", 0.5777], ["Sn", "2a", 0, 0, 0]], "relaxed_in": "r²SCAN", "starting_structure": "a calculated one from the Alexandria database"}, "ground_state": {"method": "r²SCAN", "program": "dft", "energy_above_hull_meV_per_atom": 59, "magnetic_order": "none"}, "notes_on_the_results": {"notes": ["The plasma frequency is 6.50 eV in the ab plane and 2.45 along c, with a root mean square of 5.49. On their own k-mesh, these sums have 0.42 states per eV and atom at the Fermi level.", "The resistivity times λ is 11.0 × 10⁻¹⁶ Ω m² in the ab plane and 57.0 along c, with a harmonic mean of 15.0.", "The remaining notes are on the crystal's structure and ground state.", "Another structure of this formula, one from Alexandria in space group Pnma, lies 29 meV per atom below the crystal."]}, "run_times": {"this_property": ["r²SCAN single point with band energies, 2 runs (8 atoms, 324 k-points): 29 s (bands at 42 k-points) and 37 s (bands at 96 k-points) on 4 vCPUs (Intel Xeon).", "r²SCAN single point with band energies, 3 runs (8 atoms, 324 k-points): from 14 s (bands at 220 k-points) to 18 s (bands at 320 k-points) on 16 vCPUs (Intel Xeon), summing to 47 s.", "BoltzTraP2, band interpolation and Boltzmann transport, 3 runs (8 atoms, 6 bands): from 11 s (42 irreducible k-points) to 12 s (220 irreducible k-points) on 4 vCPUs (AMD EPYC), summing to 35 s.", "Together these used 19 vCPU-minutes."]}}